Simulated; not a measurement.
{"title": "GaCl₃(g) → GaCl₂* + Cl*, at two bonded surface atoms (bare Al and bare N) on AlN(10-10)", "sort": "dissociative adsorption", "process": "epitaxy on AlN from the vapour, or its doping, pretreatment or contamination", "equation": "GaCl₃(g) → GaCl₂* + Cl*", "surface": "AlN(10-10): the unreconstructed m-plane. It is clean. The site is two bonded surface atoms (Al and N), which are bare. In the equation, * marks a group on the surface.", "molecules": ["gallium trichloride"], "series": [{"series": "dissociative adsorption, as the reaction changes (crystal: AlN; face: (10-10); cover of the other sites: none; at two bonded surface atoms (bare Al and bare N))", "what_changes": "the reaction", "here": "GaCl₃(g) → GaCl₂* + Cl*"}, {"series": "dissociative adsorption, as the crystal changes (reaction: GaCl₃(g) → GaCl₂* + Cl*; face: (10-10); cover of the other sites: none; site: two bonded surface atoms)", "what_changes": "the crystal", "here": "AlN, at two bonded surface atoms (bare Al and bare N)"}, {"series": "dissociative adsorption, as the face changes (reaction: GaCl₃(g) → GaCl₂* + Cl*; crystal: AlN; cover of the other sites: none)", "what_changes": "the face", "here": "(10-10), at two bonded surface atoms (bare Al and bare N)"}, {"series": "dissociative adsorption, as the site changes (reaction: GaCl₃(g) → GaCl₂* + Cl*; crystal: AlN; face: (10-10); cover of the other sites: none)", "what_changes": "the site", "here": "at two bonded surface atoms (bare Al and bare N)"}], "method": {"slab": "The slab has 6 atomic layers, and was built at the bulk's r²SCAN+rVV10 lattice constants. Its lowest two layers are held, as is the underside's ending of H. The top's reconstruction and cover were chosen, and weren't tested against others. For this record DFT relaxed all but the 48 held atoms of the slab's 112 (Al₄₈N₄₈H₁₆), in a periodic cell of 12.42 by 9.95 Å at 90° (1.23 nm²) that is 25 Å high.", "dft": "Plane-wave PAW DFT in our DFT code, with a cutoff of 510 eV (around which the plane waves fade out), a 2×2 mesh of k-points shifted from Γ by 0.5 and 0.5 of a step, Gaussian smearing of 0.02 eV and a dipole correction. Each gas is one molecule in a box, at the same cutoff. Structures were converged on r²SCAN+rVV10's own forces, to 0.03 eV/Å unless a doubt says otherwise, by our optimiser, in which a learned potential only chooses the next point. Each energy is then a single point with a search for lower electronic states, magnetic ones included. The values in HSE06-D3(BJ), rev-vdW-DF2, RPBE and ωB97M-V are such single points on r²SCAN+rVV10's structures, and not those methods' own minima or saddles. RPBE has no dispersion term, so can put a state that dispersion binds, as it does a large adsorbed molecule, far too high.", "search": "Paths were searched with the potential PET-MAD (PET-MAD-S 1.6, learned from r²SCAN without spin), with D3(BJ) added. From 2 choices of reacting atoms it relaxed 105 poses with the bonds half made, tried to climb from 16 of them to saddles, and drove the bonds from 10 other starts, and found 6 paths, repeats included. The choices were of these sorts: GaCl₂ goes to the Al atom and Cl to the N atom; GaCl₂ goes to the N atom and Cl to the Al atom. One of the lowest paths was then tried in DFT. Each saddle has a negative curvature in DFT, and was followed down on both sides. A lower path, or another reaction altogether, may exist. Any barrier between the gas and the path's start wasn't searched for in DFT.", "zero_point_terms": "They are harmonic, from the vibrations of 10 atoms at and around the reacting bonds, with all the others held. Each is for r²SCAN+rVV10's own states, and needn't suit a method whose value is between others.", "warnings": "The optimiser's points go through the program's interface for dynamics, which can warn of a trajectory's energy whenever the search jumps to an unrelated structure. A real change of electronic state at a given structure shows against its single point, and is then listed as a doubt."}, "known_errors": ["This sort of step missed our check against measurements. Against 3 measured activation energies of hydrides' and HCl's sticking on Si(001) and Ge(001), with zero-point terms added and the lowest of our mechanisms for each, r²SCAN+rVV10 was off by 0.33 eV on average (98% of their mean size), and too low in each. On the same structures the error was 0.26 eV (77%) in HSE06-D3(BJ), 0.21 eV (62%) in rev-vdW-DF2, 0.19 eV (57%) in RPBE. An apparent activation energy of sticking is only a rough measure of the saddle's energy from the gas.", "In 94 random steps of this kind, a second search with two to four times the tries found a path more than 0.1 eV lower, or one with no barrier, in 6, where barriers averaged 1.0 eV. Six slower ones hadn't ended, and neither search can find a mechanism that wasn't among its routes.", "On our structures, mostly of non-metals, VASP's single points repeated 133 of r²SCAN+rVV10's barriers to 0.008 eV on average (1% of their mean size), and 159 reaction energies to 0.012 eV (1%). A finer k-mesh moved such values by under 0.01 eV on average (under 1%), and by 0.17 eV at most.", "Energies are electronic ones, extrapolated to no smearing, with no zero-point, thermal or entropy terms and no spin–orbit coupling. They hold for this slab and coverage, and the slab's size wasn't varied for this case."], "doubts": ["Some of these results are doubtful; see the notes after them."], "reacting_bonds": {"site_and_mechanism": "GaCl₂ goes to the N atom and Cl to the Al atom", "bonds_to_form": ["Ga113–N6", "Cl114–Al2"], "bonds_to_break": ["Ga113–Cl114"]}, "outcome": "One saddle was found on the path.", "values": [{"quantity": "barrier, for a later part of the step", "definition": "The energy of the saddle less that of the adsorbed complex. The path itself starts 0.09 eV above the latter, and no barrier between those two was calculated. In RPBE, another of the path's saddles or minima gives a larger value, which is the one given.", "eV": {"r²SCAN+rVV10": 0.12, "HSE06-D3(BJ)": 0.12, "rev-vdW-DF2": 0.14, "RPBE": 0.04, "ωB97M-V": 0.09}, "agreement": "The slab's 4 methods with dispersion span 0.05 eV, or 42% of r²SCAN+rVV10's value.", "zero_point_term_to_add_eV": {"r²SCAN+rVV10": 0.0}}, {"quantity": "saddle's energy from the gas, for a later part of the step", "definition": "The energy of the saddle less that of the reactants apart. It's negative where the saddle lies below the gas's level.", "eV": {"r²SCAN+rVV10": -3.85, "HSE06-D3(BJ)": -4.13, "rev-vdW-DF2": -3.5, "RPBE": -2.47, "ωB97M-V": -3.91}, "agreement": "The slab's 4 methods with dispersion agree on the sign, and span 0.63 eV, or 16% of r²SCAN+rVV10's value. RPBE, without dispersion, has the same sign as r²SCAN+rVV10.", "zero_point_term_to_add_eV": {"r²SCAN+rVV10": 0.03}}, {"quantity": "reverse barrier, for a part of the step", "definition": "The energy of the saddle less that of the path's end.", "eV": {"r²SCAN+rVV10": 0.25, "HSE06-D3(BJ)": 0.25, "rev-vdW-DF2": 0.25, "RPBE": 0.17, "ωB97M-V": 0.26}, "agreement": "The slab's 4 methods with dispersion span 0.01 eV, or 4% of r²SCAN+rVV10's value.", "zero_point_term_to_add_eV": {"r²SCAN+rVV10": 0.01}}, {"quantity": "adsorption energy", "definition": "The energy of the adsorbed complex less that of the reactants apart. It's negative where the gas binds, before it reacts. Only places near the reacting sites were searched.", "eV": {"r²SCAN+rVV10": -3.98, "HSE06-D3(BJ)": -4.26, "rev-vdW-DF2": -3.64, "RPBE": -2.44, "ωB97M-V": -4.01}, "agreement": "The slab's 4 methods with dispersion agree on the sign, and span 0.62 eV, or 16% of r²SCAN+rVV10's value. RPBE, without dispersion, has the same sign as r²SCAN+rVV10.", "zero_point_term_to_add_eV": {"r²SCAN+rVV10": 0.02}}, {"quantity": "reaction energy", "definition": "The energy of the path's end less that of the reactants apart. It's negative where the step releases energy. The product is the minimum in which this path ends, and may not be the lowest.", "eV": {"r²SCAN+rVV10": -4.1, "HSE06-D3(BJ)": -4.39, "rev-vdW-DF2": -3.76, "RPBE": -2.64, "ωB97M-V": -4.17}, "agreement": "The slab's 4 methods with dispersion agree on the sign, and span 0.63 eV, or 15% of r²SCAN+rVV10's value. RPBE, without dispersion, has the same sign as r²SCAN+rVV10.", "zero_point_term_to_add_eV": {"r²SCAN+rVV10": 0.02}}], "notes": ["No rate is given, since the barrier or the vibrations that were calculated don't support one."], "states": {"about": "All of these are r²SCAN+rVV10's, unless a key names another method. An atom's number is its place in the cell, and a bonded neighbour is any atom within about 1.3 times the sum of the covalent radii, which at a saddle can be a mere contact. Energies count from the surface before the step, with any arriving gas far away. An imaginary wavenumber is from DFT's curvature along a direction that the optimiser's model gave, so its size is a lower limit. A slab's gap and edges are those of the whole thin slab at its k-points, surface states and underside included, so they aren't the material's own. Those points omit Γ, so they can overstate even the slab's gap, and serve only to compare states. Where a molecule has no bound empty level, its LUMO is a state of its box. The dipole is the whole cell's, and is positive where its positive end is on top.", "in_order": [{"state": "the surface before the step", "is": "a minimum", "bonded_neighbours_Å": {"Al2": "N6 1.76, N22 1.84, N23 1.84", "N6": "Al2 1.76, Al26 1.83, Al27 1.83"}, "bader_charges_e": {"Al2": 2.43, "N6": -2.42}, "gap_eV": {"r²SCAN+rVV10": 3.45, "HSE06-D3(BJ)": 4.18}, "band_edges_from_the_vacuum_eV": {"r²SCAN+rVV10": {"highest_filled": -5.82, "lowest_empty": -2.37}, "HSE06-D3(BJ)": {"highest_filled": -6.3, "lowest_empty": -2.12}}, "dipole_e_Å": 0.98}, {"state": "the arriving gas", "is": "a molecule of GaCl₃", "lengths_Å": {"Ga113–Cl114": 2.1}, "bonded_neighbours_Å": {"Ga113": "Cl114 2.10, Cl115 2.10, Cl116 2.10", "Cl114": "Ga113 2.10"}, "bader_charges_e": {"Ga113": 1.61, "Cl114": -0.54}, "homo_lumo_gap_eV": {"r²SCAN+rVV10": 5.66, "HSE06-D3(BJ)": 6.6}}, {"state": "the adsorbed complex", "is": "a minimum off the path, the lowest that was found with the gas whole, which may lie at another site", "energy_eV": -3.98, "lengths_Å": {"Ga113–Cl114": 2.46, "Ga113–Al19": 2.46, "Ga113–N15": 2.01}, "bonded_neighbours_Å": {"N15": "Al11 1.84, Al19 1.87, Al20 1.91, Ga113 2.01", "Al19": "N47 1.81, N15 1.87, N23 1.88, N14 1.90", "Ga113": "N15 2.01, N14 2.06, Cl116 2.32, Cl115 2.44, Cl114 2.46", "Cl114": "Al2 2.34, Ga113 2.46"}, "bader_charges_e": {"N15": -2.26, "Al19": 2.49, "Ga113": 1.64, "Cl114": -0.73, "sum over the atoms from the gas": -0.53}, "gap_eV": {"r²SCAN+rVV10": 2.39, "HSE06-D3(BJ)": 3.25}, "dipole_e_Å": 0.78, "other_bonds_since_the_reactants": "Al3–Cl115, Al11–Cl116, N14–Ga113 and N15–Ga113 formed"}, {"state": "the path's start", "is": "a minimum", "energy_eV": -3.88, "lengths_Å": {"Ga113–N6": 1.98, "Cl114–Al2": 2.21, "Ga113–Cl114": 2.6}, "bonded_neighbours_Å": {"Al2": "N22 1.85, N23 1.86, N6 1.89, Cl114 2.21", "N6": "Al27 1.87, Al2 1.89, Al26 1.92, Ga113 1.98", "Ga113": "N6 1.98, N7 2.14, Cl115 2.15, Cl116 2.49, Cl114 2.60", "Cl114": "Al2 2.21, Ga113 2.60"}, "bader_charges_e": {"Al2": 2.5, "N6": -2.23, "Ga113": 1.63, "Cl114": -0.79, "sum over the atoms from the gas": -0.5}, "gap_eV": {"r²SCAN+rVV10": 2.98, "HSE06-D3(BJ)": 3.77}, "dipole_e_Å": 0.42, "other_bonds_since_the_reactants": "N7–Ga113 and Al10–Cl116 formed"}, {"state": "the saddle", "is": "a saddle", "energy_eV": -3.85, "lengths_Å": {"Ga113–N6": 1.94, "Cl114–Al2": 2.16, "Ga113–Cl114": 3.41}, "angles_deg": {"Cl114–Ga113–N6": 67, "Ga113–Cl114–Al2": 61}, "imaginary_wavenumber_per_cm": 19, "bonded_neighbours_Å": {"Al2": "N22 1.86, N23 1.89, N6 1.91, Cl114 2.16", "N6": "Al27 1.88, Al2 1.91, Al26 1.93, Ga113 1.94", "Ga113": "N6 1.94, N7 2.08, Cl115 2.13, Cl116 2.33", "Cl114": "Al2 2.16"}, "bader_charges_e": {"Al2": 2.5, "N6": -2.23, "Ga113": 1.62, "Cl114": -0.84, "sum over the atoms from the gas": -0.52}, "gap_eV": {"r²SCAN+rVV10": 2.96, "HSE06-D3(BJ)": 3.75}, "dipole_e_Å": 0.47, "other_bonds_since_the_reactants": "N7–Ga113 and Al10–Cl116 formed"}, {"state": "the path's end", "is": "a minimum", "energy_eV": -4.1, "lengths_Å": {"Ga113–N6": 1.97, "Cl114–Al2": 2.29, "Ga113–Cl114": 3.9}, "bonded_neighbours_Å": {"Al2": "N22 1.85, N23 1.89, N6 1.92, Cl114 2.29", "N6": "Al27 1.91, Al2 1.92, Al26 1.98, Ga113 1.97", "Ga113": "N7 1.94, N6 1.97, Cl116 2.24, Cl115 2.28", "Cl114": "Al2 2.29, Al1 2.63"}, "bader_charges_e": {"Al2": 2.49, "N6": -2.2, "Ga113": 1.61, "Cl114": -0.86, "sum over the atoms from the gas": -0.6}, "gap_eV": {"r²SCAN+rVV10": 2.76, "HSE06-D3(BJ)": 3.64}, "dipole_e_Å": 0.83, "other_bonds_since_the_reactants": "Al1–Cl114, Al3–Cl115, N7–Ga113 and Al11–Cl116 formed"}]}, "structures": {"about": "Positions in Å of the reacting groups and the atoms that hold them, with the vacuum along +z. The slab is periodic in its plane, so two bonded atoms may be printed a cell apart. The minima and saddles are r²SCAN+rVV10's.", "the path's start": "Al1 1.56 2.58 13.55; Al2 4.69 2.42 13.71; Al3 7.71 2.51 13.53; N6 4.78 4.31 13.77; N7 7.61 4.32 13.83; Al10 4.69 7.55 13.73; Al11 7.73 7.60 13.52; N22 3.12 1.87 12.90; N23 6.20 1.85 12.80; Al26 3.13 4.93 13.01; Al27 6.20 4.96 12.74; Ga113 6.04 4.52 15.28; Cl114 5.21 2.11 15.84; Cl115 7.12 4.54 17.14; Cl116 5.09 6.76 15.80", "the saddle": "Al1 1.59 2.55 13.58; Al2 4.59 2.41 13.78; Al3 7.71 2.55 13.55; N6 4.79 4.31 13.77; N7 7.62 4.37 13.81; Al10 4.71 7.54 13.69; Al11 7.73 7.59 13.51; N22 3.10 1.86 12.82; N23 6.17 1.87 12.89; Al26 3.13 4.91 13.01; Al27 6.20 4.96 12.70; Ga113 6.09 4.60 15.19; Cl114 4.03 1.96 15.82; Cl115 6.83 3.60 16.92; Cl116 5.51 6.77 15.81", "the path's end": "Al1 1.65 2.55 13.71; Al2 4.57 2.43 13.77; Al3 7.71 2.48 13.67; N6 4.83 4.33 13.83; N7 7.66 4.34 13.67; Al10 4.67 7.59 13.50; Al11 7.71 7.55 13.66; N22 3.11 1.87 12.78; N23 6.16 1.87 12.90; Al26 3.13 4.92 13.01; Al27 6.20 4.96 12.66; Ga113 6.34 4.54 15.08; Cl114 3.35 2.12 15.67; Cl115 6.97 2.56 16.03; Cl116 6.81 6.54 15.97"}, "notes_on_the_results": {"doubts": ["At the path's start Ga113–Cl114 parted already. No saddle was located for that, and one may lie higher.", "At the saddle none of the step's own bonds is clearly forming or breaking: each is either well beyond a bond's length or little changed by the unstable mode, in which Cl114 moves most. So it's either a very loose saddle or that of another motion on the way, such as a group's turning. Values that rest on it are this path's, and a better path may lie lower."]}, "run_times": ["relaxations with the learned potential PET-MAD and D3(BJ) (112 atoms): 51 s on 8 vCPUs (AMD EPYC).", "search for the step's paths with the learned potential PET-MAD and D3(BJ) (116 atoms): 3,011 s on 16 vCPUs (AMD EPYC).", "r²SCAN+rVV10 relaxation in our DFT code, with the learned potential PET-MAD choosing the steps, 4 runs (112 to 116 atoms): 68 to 147 s each on 16 vCPUs (AMD EPYC, Intel Xeon).", "r²SCAN+rVV10 single point in our DFT code, with a search for lower electronic states, 7 runs (112 to 116 atoms): 63 to 182 s each on 16 vCPUs (AMD EPYC, Intel Xeon).", "r²SCAN+rVV10 relaxation of a molecule in our DFT code, with the learned potential PET-MAD choosing the steps (4 atoms): 15 s on 8 vCPUs (AMD EPYC).", "r²SCAN+rVV10 single point of a molecule in our DFT code, with a search for lower electronic states (4 atoms): 17 s on 8 vCPUs (AMD EPYC).", "r²SCAN+rVV10 search for saddles and their ends in our DFT code, with the learned potential PET-MAD choosing the steps (116 atoms): 368 s on 16 vCPUs (AMD EPYC).", "rev-vdW-DF2 single point of a molecule in our DFT code, with a search for lower electronic states (4 atoms): 13 s on 8 vCPUs (AMD EPYC).", "RPBE single point of a molecule in our DFT code, with a search for lower electronic states (4 atoms): 8 s on 8 vCPUs (AMD EPYC).", "HSE06-D3(BJ) single point of a molecule in our DFT code, with a search for lower electronic states (4 atoms): 15 s on 8 vCPUs (AMD EPYC).", "ωB97M-V single point of a molecule in our DFT code, with a search for lower electronic states (4 atoms): 29 s on 8 vCPUs (AMD EPYC).", "rev-vdW-DF2 single point in our DFT code, with a search for lower electronic states (112 atoms): 79 s on 16 vCPUs (AMD EPYC).", "RPBE single point in our DFT code, with a search for lower electronic states (112 atoms): 56 s on 16 vCPUs (AMD EPYC).", "HSE06-D3(BJ) single point in our DFT code, with a search for lower electronic states (112 atoms): 18 s on one H200.", "ωB97M-V single point in our DFT code, with a search for lower electronic states (112 atoms): 44 s on one H200.", "rev-vdW-DF2 single points on 4 structures in our DFT code, with a search for lower electronic states (116 atoms): 181 s on 16 vCPUs (AMD EPYC).", "RPBE single points on 4 structures in our DFT code, with a search for lower electronic states (116 atoms): 290 s on 16 vCPUs (Intel Xeon).", "HSE06-D3(BJ) single points on 4 structures in our DFT code, with a search for lower electronic states (116 atoms): 63 s on one H100.", "ωB97M-V single points on 4 structures in our DFT code, with a search for lower electronic states (116 atoms): 191 s on one H100.", "r²SCAN+rVV10 force constants by finite differences in our DFT code, 5 runs (112 to 116 atoms): 480 to 761 s each on 16 vCPUs (AMD EPYC, Intel Xeon).", "r²SCAN+rVV10 force constants by finite differences in our DFT code (4 atoms): 50 s on 8 vCPUs (AMD EPYC)."]}